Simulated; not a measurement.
{"material": "amorphous Sc₀.₇Hf₀.₃O₁.₆₅ on monolayer WS₂", "family": "amorphous insulators on monolayer channels", "design": {"channel": "WS2", "host": "Sc", "guest": "Hf", "share": 0.3, "nitrogen": 0}, "what": "one cell of amorphous Sc₀.₇Hf₀.₃O₁.₆₅", "formula": "Hf12Sc28O66", "method": "Quenched from the melt with the learned potential PET-MAD, which also gave the vibrations, and relaxed with its cell in r²SCAN (our DFT code). The gap with vibrations is from one snapshot, so its difference from the gap at rest is noisy. A gap is at Γ. It passes over one filled level for every 20 anions, and up to as many empty ones that are spread over fewer than ten atoms. Our DFT code is version 0.2.0, and VASP is version 6.6.1, in our patched build r10. PET-MAD gives forces in two ways, as the gradient of its energy and by a quicker direct prediction, which needn't agree with it. This cell was quenched with the gradient, and the glasses in the method's own check against measurements with the direct forces. The optical permittivity is from r²SCAN in VASP.", "check_against_measurements": {"summary": "This method failed its check, against 20 barriers for holes by photoemission on MoS₂ and WS₂ of one or more layers. A change of insulator was 1.31 eV off (root mean square), where 0.5 was allowed and predicting no change gives 1.28. The values were 1.0 eV off, and the worst, one each of TiO₂ and ZnO, 2.5 eV. Three changes of channel on silica were 0.95 eV off, against 0.57. Six conduction edges by internal photoemission were from 0.4 eV too low to 1.4 eV too high. These figures are from before hydrogen was tethered to the anions in the melt. The channel's gap, which the barrier for electrons subtracts, is unchecked, as are the density, the permittivity and the bonds.", "properties": {}}, "caveats": ["By our own rule, a cell is partly crystallised if its cations' strongest Bragg peak is over half a perfect crystal's. Glassy ones have 0.15 to 0.4 of it, and some lie between.", "The hybrid's gaps of these glasses can miss those of real films by about 2 eV either way. Silica's is 9.9 eV against a measured 8.9 (Afanas'ev and Stesmans, 2000)."], "quench_ps": 14.4, "partly_crystallised": false, "density_g_cm3": 5.723, "optical_permittivity_zz": 4.263, "gap_ev": {"r2scan": 4.445, "hse06": 5.626, "dielectric_dependent_pbe0": 6.235, "dielectric_dependent_pbe0_with_vibrations": 5.959}, "cations": {"Hf": {"anions_around": 6.417, "median_bond_angstrom": 2.112}, "Sc": {"anions_around": 6.214, "median_bond_angstrom": 2.127}}, "largest_force_left_ev_angstrom": 0.031, "structure_from_learned_potential": {"lattice_angstrom": [[10.947, 0.0, 0.0], [0.0, 10.947, 0.0], [0.0, 0.0, 10.947]], "sites_fractional": [["O", 0.4538, 0.0785, 0.1001], ["Hf", 0.9322, 0.5096, 0.8068], ["Sc", 0.2269, 0.3442, 0.3959], ["Sc", 0.3975, 0.8005, 0.4047], ["Hf", 0.7535, 0.0594, 0.4693], ["Hf", 0.0945, 0.7469, 0.8756], ["O", 0.0389, 0.8785, 0.5979], ["O", 0.3853, 0.1912, 0.4155], ["O", 0.6502, 0.026, 0.6334], ["O", 0.2536, 0.7197, 0.763], ["O", 0.5763, 0.4195, 0.3977], ["O", 0.3843, 0.2462, 0.9385], ["Sc", 0.6428, 0.4716, 0.7768], ["Sc", 0.3923, 0.4352, 0.9209], ["O", 0.7651, 0.5854, 0.8643], ["Sc", 0.238, 0.0649, 0.4412], ["Hf", 0.2787, 0.2142, 0.0884], ["Sc", 0.1808, 0.6188, 0.389], ["Hf", 0.7511, 0.1187, 0.7672], ["Sc", 0.2329, 0.8332, 0.6159], ["O", 0.8045, 0.5006, 0.6482], ["O", 0.3859, 0.2257, 0.681], ["O", 0.777, 0.6091, 0.3645], ["O", 0.585, 0.3955, 0.9297], ["O", 0.1481, 0.2231, 0.5258], ["Hf", 0.6907, 0.5266, 0.4998], ["Sc", 0.3266, 0.0922, 0.7837], ["O", 0.6288, 0.1208, 0.9019], ["O", 0.0613, 0.5555, 0.9338], ["Sc", 0.8856, 0.7764, 0.624], ["O", 0.2119, 0.0428, 0.0573], ["O", 0.6979, 0.9158, 0.036], ["Sc", 0.7241, 0.7849, 0.3682], ["O", 0.2142, 0.8645, 0.4355], ["O", 0.8189, 0.3891, 0.4403], ["Sc", 0.8794, 0.3227, 0.6008], ["O", 0.3141, 0.7205, 0.2512], ["Sc", 0.7351, 0.2921, 0.2958], ["Sc", 0.534, 0.9701, 0.9725], ["O", 0.8464, 0.1327, 0.3259], ["O", 0.0913, 0.461, 0.4266], ["O", 0.6876, 0.7175, 0.5651], ["O", 0.3094, 0.4867, 0.2972], ["Sc", 0.9369, 0.51, 0.3329], ["Sc", 0.0476, 0.0421, 0.6872], ["O", 0.4455, 0.5554, 0.0918], ["O", 0.8753, 0.1333, 0.5953], ["O", 0.685, 0.6725, 0.0724], ["O", 0.6538, 0.3928, 0.1624], ["Sc", 0.4785, 0.2972, 0.5375], ["O", 0.194, 0.2225, 0.2599], ["O", 0.0077, 0.6856, 0.3963], ["O", 0.2725, 0.4485, 0.7804], ["O", 0.2425, 0.417, 0.0504], ["O", 0.9406, 0.775, 0.9811], ["O", 0.2388, 0.0167, 0.6284], ["O", 0.9384, 0.0573, 0.1056], ["Sc", 0.5323, 0.7127, 0.1491], ["O", 0.545, 0.4757, 0.6212], ["Sc", 0.0277, 0.8714, 0.384], ["Sc", 0.2669, 0.8869, 0.152], ["O", 0.6614, 0.1563, 0.1782], ["O", 0.9406, 0.3372, 0.2289], ["O", 0.8508, 0.8417, 0.245], ["Sc", 0.566, 0.2404, 0.0372], ["O", 0.8347, 0.8923, 0.4784], ["O", 0.4634, 0.5852, 0.8218], ["O", 0.9905, 0.6725, 0.7374], ["O", 0.4464, 0.8435, 0.582], ["O", 0.7322, 0.2918, 0.7196], ["O", 0.0992, 0.8386, 0.2056], ["Hf", 0.5025, 0.1044, 0.2858], ["Sc", 0.4841, 0.441, 0.245], ["Sc", 0.3949, 0.756, 0.881], ["Sc", 0.7762, 0.0007, 0.1739], ["O", 0.3742, 0.9696, 0.3075], ["O", 0.8874, 0.5472, 0.1445], ["O", 0.6428, 0.9673, 0.3343], ["O", 0.2332, 0.7286, 0.0065], ["O", 0.4363, 0.8307, 0.0558], ["O", 0.9184, 0.0942, 0.8278], ["O", 0.0205, 0.3802, 0.7038], ["O", 0.0709, 0.048, 0.3639], ["O", 0.5513, 0.7229, 0.3293], ["Sc", 0.0497, 0.0752, 0.9572], ["Hf", 0.2625, 0.5872, 0.1307], ["Hf", 0.6056, 0.8485, 0.671], ["Sc", 0.7564, 0.7754, 0.9274], ["O", 0.1572, 0.171, 0.7964], ["O", 0.3192, 0.4049, 0.548], ["O", 0.4356, 0.2776, 0.1891], ["O", 0.7907, 0.8597, 0.7504], ["O", 0.885, 0.3965, 0.9527], ["O", 0.4044, 0.9425, 0.8381], ["Hf", 0.2023, 0.3117, 0.6793], ["Hf", 0.0255, 0.4242, 0.069], ["O", 0.6248, 0.1915, 0.4265], ["O", 0.0836, 0.242, 0.0517], ["Hf", 0.0141, 0.1652, 0.2329], ["Sc", 0.3635, 0.5564, 0.6611], ["Sc", 0.7408, 0.5008, 0.0416], ["Sc", 0.9628, 0.7276, 0.1556], ["O", 0.1006, 0.9278, 0.8385], ["O", 0.5815, 0.8008, 0.8438], ["O", 0.0956, 0.5655, 0.1993], ["O", 0.2988, 0.6642, 0.5211]]}, "structure_after_r2scan": {"lattice_angstrom": [[10.472, 0.357, 0.234], [0.357, 11.057, -0.06], [0.234, -0.06, 11.186]], "sites_fractional": [["O", 0.4497, 0.107, 0.103], ["Hf", 0.9257, 0.5125, 0.8001], ["Sc", 0.2497, 0.3152, 0.4093], ["Sc", 0.3929, 0.7977, 0.4007], ["Hf", 0.7697, 0.0624, 0.4644], ["Hf", 0.0971, 0.7232, 0.9029], ["O", 0.0331, 0.907, 0.6823], ["O", 0.3782, 0.1567, 0.4446], ["O", 0.6419, 0.0431, 0.6168], ["O", 0.2464, 0.7208, 0.7552], ["O", 0.5879, 0.4333, 0.4025], ["O", 0.39, 0.3009, 0.9896], ["Sc", 0.6374, 0.4701, 0.7743], ["Sc", 0.3868, 0.4793, 0.945], ["O", 0.749, 0.589, 0.8619], ["Sc", 0.2263, 0.0364, 0.397], ["Hf", 0.282, 0.2281, 0.1136], ["Sc", 0.1764, 0.5762, 0.4567], ["Hf", 0.7478, 0.1197, 0.7571], ["Sc", 0.1928, 0.8204, 0.6057], ["O", 0.8103, 0.4875, 0.6462], ["O", 0.4067, 0.2341, 0.6671], ["O", 0.8083, 0.6213, 0.3767], ["O", 0.5902, 0.4104, 0.9367], ["O", 0.1305, 0.2254, 0.5467], ["Hf", 0.704, 0.535, 0.5032], ["Sc", 0.3934, 0.0565, 0.6295], ["O", 0.6346, 0.1283, 0.9049], ["O", 0.0467, 0.5448, 0.9379], ["Sc", 0.9051, 0.7967, 0.6401], ["O", 0.2039, 0.0616, 0.088], ["O", 0.6638, 0.9151, 0.0426], ["Sc", 0.7192, 0.7926, 0.3812], ["O", 0.2021, 0.8545, 0.4251], ["O", 0.8251, 0.3887, 0.429], ["Sc", 0.9559, 0.3325, 0.5538], ["O", 0.3204, 0.7497, 0.2277], ["Sc", 0.7438, 0.289, 0.2884], ["Sc", 0.5118, 0.9924, 0.9605], ["O", 0.8651, 0.12, 0.3161], ["O", 0.0703, 0.4261, 0.4343], ["O", 0.6872, 0.7263, 0.5678], ["O", 0.2974, 0.5033, 0.3226], ["Sc", 0.9414, 0.4893, 0.3163], ["Sc", 0.0546, 0.0862, 0.6647], ["O", 0.4433, 0.5607, 0.1193], ["O", 0.8812, 0.1498, 0.5814], ["O", 0.6937, 0.6793, 0.0787], ["O", 0.6498, 0.3879, 0.1615], ["Sc", 0.5455, 0.3014, 0.5652], ["O", 0.1781, 0.201, 0.2856], ["O", 0.0495, 0.7165, 0.5257], ["O", 0.2803, 0.4439, 0.8], ["O", 0.1933, 0.4286, 0.115], ["O", 0.9145, 0.7825, 0.9675], ["O", 0.2251, 0.0053, 0.5858], ["O", 0.9322, 0.0484, 0.074], ["Sc", 0.5108, 0.7328, 0.145], ["O", 0.545, 0.4856, 0.6179], ["Sc", 0.0254, 0.8178, 0.3643], ["Sc", 0.2267, 0.8855, 0.1161], ["O", 0.6637, 0.1562, 0.1805], ["O", 0.9345, 0.3185, 0.2106], ["O", 0.8565, 0.836, 0.2478], ["Sc", 0.5752, 0.252, 0.037], ["O", 0.8599, 0.892, 0.4769], ["O", 0.4675, 0.5866, 0.8184], ["O", 0.9822, 0.676, 0.7584], ["O", 0.4621, 0.887, 0.5476], ["O", 0.6729, 0.2843, 0.6992], ["O", 0.0979, 0.7414, 0.1078], ["Hf", 0.503, 0.1059, 0.2963], ["Sc", 0.4808, 0.4507, 0.2627], ["Sc", 0.3816, 0.7597, 0.873], ["Sc", 0.7726, 0.9942, 0.1618], ["O", 0.3838, 0.9687, 0.3022], ["O", 0.8922, 0.5305, 0.1421], ["O", 0.654, 0.9736, 0.3381], ["O", 0.2727, 0.6447, 0.9799], ["O", 0.41, 0.8513, 0.031], ["O", 0.9249, 0.1074, 0.815], ["O", 0.0349, 0.3839, 0.7076], ["O", 0.0875, 0.9742, 0.2778], ["O", 0.5584, 0.7273, 0.3176], ["Sc", 0.0746, 0.0686, 0.9334], ["Hf", 0.2311, 0.6046, 0.1683], ["Hf", 0.5971, 0.8657, 0.6768], ["Sc", 0.7351, 0.7781, 0.9189], ["O", 0.1732, 0.1541, 0.7881], ["O", 0.28, 0.4279, 0.5599], ["O", 0.4094, 0.2845, 0.2513], ["O", 0.7671, 0.8979, 0.7552], ["O", 0.8677, 0.3916, 0.9359], ["O", 0.4452, 0.9713, 0.7815], ["Hf", 0.2241, 0.3088, 0.7037], ["Hf", 0.0114, 0.4022, 0.0497], ["O", 0.6329, 0.1982, 0.4211], ["O", 0.0915, 0.234, 0.0329], ["Hf", 0.0214, 0.1353, 0.2001], ["Sc", 0.3588, 0.5588, 0.6719], ["Sc", 0.7212, 0.5008, 0.0335], ["Sc", 0.9061, 0.7098, 0.1273], ["O", 0.1656, 0.8904, 0.9338], ["O", 0.5689, 0.7866, 0.835], ["O", 0.0735, 0.632, 0.3012], ["O", 0.3217, 0.6709, 0.5269]]}, "run_times": ["r²SCAN and HSE06 on the channel in our DFT code, 2 runs (3 to 12 atoms): 22 to 28 s each on 16 vCPUs (AMD EPYC, Intel Xeon).", "melt and quench of the film with PET-MAD, 16 runs (126 atoms): 1,085 to 2,797 s each on 4 vCPUs (AMD EPYC, Intel Xeon).", "relaxation of the sheet on the film with PET-MAD and D3, 16 runs (162 atoms): 327 to 798 s each on 4 vCPUs (AMD EPYC, Intel Xeon).", "r²SCAN+rVV10 relaxation of the stack in our DFT code, 16 runs (162 atoms): 75 to 151 s each on 16 vCPUs (AMD EPYC, Intel Xeon).", "melt, quench and vibrations of the glass with PET-MAD, on its energy's gradient, 6 runs (106 atoms): 1,701 to 3,241 s each on 4 vCPUs (AMD EPYC, Intel Xeon).", "r²SCAN relaxation of the glass in our DFT code, 6 runs (106 atoms): 97 to 909 s each on 16 vCPUs (AMD EPYC, Intel Xeon).", "levels of the glass in our DFT code, once with HSE06 and twice with dielectric-dependent PBE0, 6 runs (106 atoms): 314 to 906 s each on 16 vCPUs (AMD EPYC, Intel Xeon)."]}